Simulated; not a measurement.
{"formula": "Bi2CoSbO8", "space_group": "Cmmm", "property": "orbital make-up of the electronic states", "method": {"name": "r²SCAN+U (U = 2.3 eV on Co), with Löwdin's projections of the states", "program": "our DFT code", "known_error": "In our tests on eleven compounds of Cr to Ni, VASP's U, which acts on other orbitals than our DFT code's, gave the d states 1 to 9 points more of the valence edge, in one made the lowest empty state another band's, and moved the d states' centre up by up to 0.4 eV and the anion's p down by up to 0.6 in the five where those were compared, while another choice of orbitals often changes a share by 10 to 60% of itself."}, "notes": ["Our DFT code projects the states on free atoms' orbitals, made orthogonal by Löwdin's method, and our own script averages over energy, so counts and shares are approximate.", "A shell's centre is the mean energy of the middle 80% of its filled states, over all its element's atoms, and its marks are the means around their 10% and 90% points. Its count includes its share of the bonds, so a formally empty shell has one too.", "What a shell has below the lowest energy that is counted, as in the 2s bands of N, O and F, is left out, so its count can be short.", "Energies are from the Fermi level, and states are counted down to −12 eV, or −17 for Bi 6s and Sb 5s. A shell may have gaps between its marks, so its centre is a mean and needn't be a level. Weight in a distant band can pull a mark far out, and the centre too.", "The U lowers the filled states of the shell that it acts on and raises the empty ones, so these figures depend on its size.", "Densities of states are of both spins, and are converged to about 5%, except beside narrow peaks and in dips. Those at the Fermi level are averaged over about 0.1 eV, so beside a steep edge they take in its tail.", "The rest of the states lies in shells that aren't named, such as most elements' outer s, or in no orbital, as between the atoms. Most metals' empty p shells aren't projected on, so their neighbours' counts and shares take in part of that weight.", "These states are calculated without spin–orbit coupling, which would split Bi 6p and Sb 5p.", "The remaining notes are on the crystal's structure and ground state.", "r²SCAN+U can choose the wrong magnetic order, or give one to a crystal that really has none."], "caution": "The crystal's structure or ground state is in some doubt; see the notes after the results.", "values": {"filled_shells": {"Bi 6s": {"electrons_per_atom": 1.3, "centre_eV": -9.91, "lower_mark_eV": -11.5, "upper_mark_eV": -2.2}, "Bi 6p": {"electrons_per_atom": 1.1, "centre_eV": -5.66, "lower_mark_eV": -7.3, "upper_mark_eV": -3.5}, "Co 3d": {"electrons_per_atom": 7.1, "centre_eV": -3.51, "lower_mark_eV": -5.9, "upper_mark_eV": -1.4}, "Sb 5s": {"electrons_per_atom": 0.7, "centre_eV": -9.34, "lower_mark_eV": -11.3, "upper_mark_eV": -5.7}, "Sb 5p": {"electrons_per_atom": 1.1, "centre_eV": -6.02, "lower_mark_eV": -7.9, "upper_mark_eV": -3.8}, "O 2p": {"electrons_per_atom": 5.0, "centre_eV": -3.93, "lower_mark_eV": -7.3, "upper_mark_eV": -2.1}}, "states_at_the_fermi_level_per_eV_per_atom": 0.13, "mean_states_per_eV_per_atom_in_ranges_from_the_fermi_level": {"−1.5 to 0 eV": 0.14, "−0.3 to 0 eV": 0.11, "0 to 0.3 eV": 0.16, "0 to 1.5 eV": 0.17}, "shares_at_the_fermi_level_percent": {"O 2p": 60, "Bi 6s": 26, "Co 3d": 4, "Sb 5s": 1, "Sb 5p": 1, "Bi 6p": 1, "the rest": 7}, "states_at_the_fermi_level_per_eV_per_atom_of_its_element": {"Bi 6s": 0.21, "Bi 6p": 0.006, "Co 3d": 0.062, "Sb 5s": 0.02, "Sb 5p": 0.017, "O 2p": 0.12}}, "structure": {"cell": {"a": 6.785, "b": 6.803, "c": 6.682}, "sites": [["Bi", "4k", 0, 0, 0.2446], ["Co", "2b", 0.5, 0, 0], ["Sb", "2c", 0.5, 0, 0.5], ["O", "4g", 0.205, 0, 0], ["O", "4h", 0.2042, 0, 0.5], ["O", "8n", 0, 0.3157, 0.2668]], "relaxed_in": "r²SCAN+U (U = 2.3 eV on Co)", "starting_structure": "a calculated one from the Alexandria database"}, "ground_state": {"method": "r²SCAN+U", "program": "our DFT code", "energy_above_hull_meV_per_atom": 90, "magnetic_order": "antiferromagnetic", "kind_of_order_is_decided_in_this_method": false}, "notes_on_the_results": {"notes": ["Within 1.5 eV of the Fermi level the density of states, per eV and atom and averaged over about 0.1 eV, is highest (0.34) at −1.20 eV. It stays above half of that from −1.43 to −1.02 eV. Within 1.5 eV of the Fermi level it is lowest (0.003) at the upper end of that range.", "The remaining notes are on the crystal's structure and ground state.", "The magnetic order is undecided, since the lowest states are too close to rank with confidence.", "The electrons with a U may settle in several states, and this is the lowest that a search found in this cell.", "The crystal comes out as a metal with its U, which suits insulators: a U favours moments, and an order of charges or orbitals that would open a gap can be missed."]}, "run_times": {"this_property": ["Our DFT code, r²SCAN+U single point with density of states (24 atoms, 192 k-points, 980-point k-mesh for the density of states, spin-polarised): 2.1 min on 16 vCPUs (AMD EPYC)."]}}